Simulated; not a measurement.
{"formula": "BaAu3In2", "space_group": "Cmcm", "property": "plasma frequency and Fermi velocity", "method": {"name": "r²SCAN", "program": "The DFT code and BoltzTraP2 26.3.1", "known_error": "In our tests on 28 metals, its plasma frequencies missed the measured ones by 13% in the median and were mostly too high, most of all in the magnets Fe and FeSn, at 1.7 and 2.6 times the measured."}, "notes": ["BoltzTraP2 interpolated the bands from 5888 irreducible k-points. The sums over the Fermi surface are at 300 K, without spin–orbit coupling. The plasma frequency is Drude's, unscreened. All electrons are taken to have one mean free path λ, which isn't calculated. Correlations that make electrons heavier are left out."], "structure": {"cell": {"a": 11.26, "b": 8.628, "c": 6.228}, "sites": [["Ba", "4c", 0, 0.1776, 0.25], ["Au", "4c", 0, 0.5771, 0.25], ["Au", "8g", 0.171, 0.8012, 0.25], ["In", "8e", 0.2986, 0, 0]], "relaxed_in": "r²SCAN", "starting_structure": "a calculated one from the Alexandria database"}, "values": {"plasma_frequency_eV": 3.96, "rms_fermi_velocity_1e5_m_per_s": 5.56, "resistivity_times_mean_free_path_1e-16_ohm_m2": 19.8, "lowest_plasma_frequency_eV": 3.26, "highest_plasma_frequency_eV": 4.42, "resistivity_times_mean_free_path_along_best_axis_1e-16_ohm_m2": 16.6, "resistivity_times_mean_free_path_along_worst_axis_1e-16_ohm_m2": 26.4}, "ground_state": {"method": "r²SCAN", "program": "dft", "energy_above_hull_meV_per_atom": 29, "magnetic_order": "none"}, "notes_on_the_results": {"notes": ["The plasma frequency is 4.42 eV along c, 4.11 along b and 3.26 along a, with a root mean square of 3.96. On their own k-mesh, these sums have 0.49 states per eV and atom at the Fermi level.", "The resistivity times λ is 16.6 × 10⁻¹⁶ Ω m² along c, 18.8 along b and 26.4 along a, with a harmonic mean of 19.8."]}, "run_times": {"this_property": ["r²SCAN single point with band energies, 17 runs (12 atoms, 160 k-points): from 14 s (bands at 48 k-points) to 58 s (bands at 982 k-points) on 16 vCPUs, summing to 10 min.", "BoltzTraP2, band interpolation and Boltzmann transport, 5 runs (12 atoms, 6 bands): from 3 s (48 irreducible k-points) to 30 s (2,120 irreducible k-points) on 4 vCPUs (AMD EPYC), summing to 52 s.", "BoltzTraP2, band interpolation and Boltzmann transport (12 atoms, 6 bands, 5,888 irreducible k-points): 2.1 min on 32 vCPUs (AMD EPYC).", "Together these used 4.0 vCPU-hours."]}}